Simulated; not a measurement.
{"material": "amorphous PYO₄ on InGaAs₂", "family": "amorphous insulators on silicon, germanium and other cubic channels", "design": {"channel": "InGaAs2", "host": "P", "guest": "Y", "share": 0.5, "nitrogen": 0}, "what": "one periodic stack of amorphous PYO₄ and InGaAs₂(001), with two interfaces", "formula": "Ga24In24Y24As40O108P24", "method": "A stack is periodic, with two abrupt interfaces on InGaAs₂(001), and has no native oxide, interlayer, hydrogen or fixed charge. Both of the channel's faces end in Ga and In. The insulator has just enough extra anions to take the electrons of the faces' cut bonds. The channel is an unstrained, ordered cell of eight atoms, and not a random alloy. The insulator was melted and quenched between the faces by the learned potential PET-MAD, with every mass set to 25 u, under restraints that keep the channel whole, its back bonds free of anions, the anions apart and the film unpolarised. Then r²SCAN relaxed it for up to about eight steps at one k-point, with the channel's inner planes held, and lined up the two sides by the potentials at their atoms. The insulator's edges are medians over 6 cells of the glass alone, which PET-MAD quenched and r²SCAN relaxed. They are from PBE0 with 1/ε∞ of exact exchange, in one snapshot of PET-MAD's zero-point and 300 K vibrations. The channel's edges are HSE06's at r²SCAN's lattice, with the valence edge raised as spin–orbit coupling raises r²SCAN's. The code is our DFT code, but for the channel's lattice and spin–orbit shift and the glass's ε∞, which are VASP's.", "check_against_measurements": {"summary": "This method failed its check, against internal photoemission from one group on 12 channels and photoemission from seven groups on silicon. Between channels, a change in the insulator's conduction edge over the channel's valence edge was 0.68 eV off (root mean square), where 0.5 was allowed and predicting no change gives 0.70. A change of insulator was 0.69 eV off for electrons, against 0.64, and 0.87 for holes, against 0.92. Without silica, both were about twice as far off as predicting no change. Against internal photoemission, the conduction edges of insulators other than silica lay 0.5 eV too low on silicon, on average, and 0.5 eV too high on germanium. Barriers for holes were 0.7 eV too high on average, and Al₂O₃'s and HfO₂'s on silicon 0.9 to 2.3 eV too high. Nine of the alloy channels weren't compared, SiGe among them. The channel's gap, which the barrier for electrons subtracts, is unchecked, as are the density, the permittivity and the bonds.", "properties": {}}, "caveats": ["The potential feels no long-range field, and it sets where the ions near the interface end up, and so the interface's dipole. Melting eight pairs again in r²SCAN moved their mean barriers by up to 0.7 eV, and the standard errors leave that out.", "A stack has a gap if r²SCAN gives it over 0.3 eV at its one k-point. The others are averaged in, and the mean is unsound if they are the majority.", "By our own rule, a cell is partly crystallised if its cations' strongest Bragg peak is over half a perfect crystal's. Glassy ones have 0.15 to 0.4 of it, and some lie between.", "The hybrid's gaps of these glasses can miss those of real films by about 2 eV either way. Silica's is 9.9 eV against a measured 8.9 (Afanas'ev and Stesmans, 2000)."], "this_stack": {"electron_barrier_ev": 3.986, "hole_barrier_ev": 3.566, "r2scan_gap_at_one_k_point_ev": 1.568}, "mean_of_all_stacks": {"electron_barrier_ev": 4.321, "hole_barrier_ev": 3.231, "percent_with_a_gap": 100.0}, "partly_crystallised": false, "strongest_bragg_peak_of_the_cations": 0.175, "mean_atom_of_the_channel_faces": {"bonds_to_insulator_anions": 1.938, "bonds_to_insulator_cations": 0.0, "bonds_along_the_face": 0.0, "share_with_under_four_bonds": 0.062}, "largest_force_left_ev_angstrom": 0.111, "quench_ps": 13.8, "structure_from_learned_potential": {"lattice_angstrom": [[11.782, 0.0, 0.0], [0.0, 11.782, 0.0], [0.0, 0.0, 32.865]], "sites_fractional": [["Ga", 0.997, 0.9937, 0.4448], ["In", 0.2621, 0.2659, 0.438], ["Ga", 0.0258, 0.5107, 0.4447], ["In", 0.2304, 0.7283, 0.4504], ["Ga", 0.5282, 0.016, 0.4494], ["In", 0.738, 0.2617, 0.4506], ["Ga", 0.5313, 0.5274, 0.4484], ["In", 0.7515, 0.7264, 0.4557], ["As", 0.1149, 0.3768, 0.3973], ["As", 0.3953, 0.1238, 0.4031], ["As", 0.1262, 0.8769, 0.4033], ["As", 0.3917, 0.6335, 0.4064], ["As", 0.6155, 0.3833, 0.4018], ["As", 0.8809, 0.1332, 0.4061], ["As", 0.6244, 0.8677, 0.4091], ["As", 0.894, 0.6307, 0.4046], ["Ga", 0.9973, 0.2484, 0.3576], ["In", 0.2562, 0.0045, 0.3581], ["Ga", 0.0032, 0.7545, 0.3586], ["In", 0.2585, 0.5066, 0.3585], ["Ga", 0.5032, 0.2531, 0.358], ["In", 0.7499, 0.0002, 0.3609], ["Ga", 0.5036, 0.7547, 0.3601], ["In", 0.7571, 0.5063, 0.3591], ["As", 0.1151, 0.125, 0.3137], ["As", 0.385, 0.375, 0.3137], ["As", 0.1151, 0.625, 0.3137], ["As", 0.385, 0.875, 0.3137], ["As", 0.6151, 0.125, 0.3137], ["As", 0.885, 0.375, 0.3137], ["As", 0.6151, 0.625, 0.3137], ["As", 0.885, 0.875, 0.3137], ["Ga", 0.0, 0.0, 0.2689], ["In", 0.25, 0.25, 0.2689], ["Ga", 0.0, 0.5, 0.2689], ["In", 0.25, 0.75, 0.2689], ["Ga", 0.5, 0.0, 0.2689], ["In", 0.75, 0.25, 0.2689], ["Ga", 0.5, 0.5, 0.2689], ["In", 0.75, 0.75, 0.2689], ["As", 0.1151, 0.375, 0.2241], ["As", 0.385, 0.125, 0.2241], ["As", 0.1151, 0.875, 0.2241], ["As", 0.385, 0.625, 0.2241], ["As", 0.6151, 0.375, 0.2241], ["As", 0.885, 0.125, 0.2241], ["As", 0.6151, 0.875, 0.2241], ["As", 0.885, 0.625, 0.2241], ["Ga", 0.0, 0.25, 0.1792], ["In", 0.25, 0.0, 0.1792], ["Ga", 0.0, 0.75, 0.1792], ["In", 0.25, 0.5, 0.1792], ["Ga", 0.5, 0.25, 0.1792], ["In", 0.75, 0.0, 0.1792], ["Ga", 0.5, 0.75, 0.1792], ["In", 0.75, 0.5, 0.1792], ["As", 0.1151, 0.125, 0.1344], ["As", 0.385, 0.375, 0.1344], ["As", 0.1151, 0.625, 0.1344], ["As", 0.385, 0.875, 0.1344], ["As", 0.6151, 0.125, 0.1344], ["As", 0.885, 0.375, 0.1344], ["As", 0.6151, 0.625, 0.1344], ["As", 0.885, 0.875, 0.1344], ["Ga", 0.9937, 0.0035, 0.0901], ["In", 0.2458, 0.2607, 0.0862], ["Ga", 0.0012, 0.5015, 0.0878], ["In", 0.2568, 0.7479, 0.0906], ["Ga", 0.4915, 0.0039, 0.09], ["In", 0.7503, 0.2502, 0.0877], ["Ga", 0.5019, 0.494, 0.0885], ["In", 0.7517, 0.7489, 0.0887], ["As", 0.1121, 0.3882, 0.0377], ["As", 0.3796, 0.1278, 0.0406], ["As", 0.1227, 0.8831, 0.0486], ["As", 0.384, 0.6188, 0.0451], ["As", 0.6208, 0.377, 0.0398], ["As", 0.88, 0.1213, 0.0425], ["As", 0.6055, 0.8757, 0.049], ["As", 0.8868, 0.6241, 0.0418], ["Ga", 0.986, 0.2574, 0.995], ["In", 0.1924, 0.0527, 0.003], ["Ga", 0.021, 0.7495, 0.0055], ["In", 0.2258, 0.5477, 0.9931], ["Ga", 0.5226, 0.2287, 0.9982], ["In", 0.7291, 0.9994, 0.0023], ["Ga", 0.5218, 0.7294, 0.0057], ["In", 0.7474, 0.5109, 0.9922], ["O", 0.8658, 0.1301, 0.6157], ["O", 0.7138, 0.055, 0.5505], ["P", 0.944, 0.4116, 0.5276], ["O", 0.5089, 0.828, 0.8405], ["O", 0.101, 0.5619, 0.755], ["Y", 0.8139, 0.3697, 0.9052], ["Y", 0.5553, 0.3587, 0.7357], ["P", 0.5056, 0.2796, 0.9097], ["O", 0.3226, 0.723, 0.8933], ["O", 0.5934, 0.0222, 0.8395], ["O", 0.8002, 0.1562, 0.9001], ["Y", 0.0036, 0.4122, 0.752], ["P", 0.9095, 0.8346, 0.7436], ["P", 0.2165, 0.8236, 0.6208], ["P", 0.5643, 0.0484, 0.7376], ["O", 0.4696, 0.0023, 0.7658], ["O", 0.6941, 0.8785, 0.876], ["Y", 0.5459, 0.1332, 0.6554], ["O", 0.5479, 0.3275, 0.6609], ["O", 0.0586, 0.4233, 0.6883], ["P", 0.7493, 0.3923, 0.7935], ["O", 0.09, 0.8368, 0.6256], ["Y", 0.4233, 0.1007, 0.8229], ["O", 0.35, 0.5711, 0.946], ["O", 0.286, 0.6645, 0.7904], ["O", 0.3018, 0.2668, 0.839], ["Y", 0.2113, 0.318, 0.5848], ["P", 0.1176, 0.5144, 0.6624], ["O", 0.6971, 0.8551, 0.8019], ["O", 0.7079, 0.9139, 0.949], ["P", 0.2372, 0.1223, 0.6671], ["O", 0.1509, 0.5307, 0.8909], ["O", 0.9083, 0.7506, 0.7821], ["O", 0.8514, 0.4906, 0.5433], ["O", 0.2246, 0.231, 0.6972], ["O", 0.2951, 0.4565, 0.5401], ["Y", 0.3841, 0.652, 0.6526], ["Y", 0.159, 0.6206, 0.5406], ["Y", 0.6447, 0.0496, 0.9123], ["O", 0.7343, 0.2975, 0.7605], ["O", 0.771, 0.3391, 0.8344], ["Y", 0.9149, 0.1102, 0.5538], ["O", 0.9434, 0.4184, 0.4796], ["Y", 0.1128, 0.7237, 0.7814], ["O", 0.2319, 0.5557, 0.6835], ["O", 0.5318, 0.6733, 0.7807], ["Y", 0.2746, 0.5106, 0.7539], ["O", 0.9986, 0.1896, 0.8768], ["P", 0.2735, 0.253, 0.7407], ["O", 0.4903, 0.2851, 0.8087], ["O", 0.194, 0.1697, 0.628], ["O", 0.6964, 0.9975, 0.6254], ["P", 0.9252, 0.8245, 0.5182], ["O", 0.5813, 0.367, 0.5853], ["Y", 0.3439, 0.9098, 0.5346], ["O", 0.9483, 0.4706, 0.8783], ["O", 0.0624, 0.4469, 0.5437], ["O", 0.9432, 0.8706, 0.9756], ["O", 0.4485, 0.3713, 0.8796], ["O", 0.2201, 0.02, 0.5067], ["O", 0.1815, 0.0234, 0.6882], ["O", 0.7627, 0.7551, 0.6219], ["P", 0.1417, 0.1212, 0.5117], ["O", 0.9438, 0.8695, 0.4733], ["O", 0.6273, 0.128, 0.4643], ["O", 0.4843, 0.4867, 0.5038], ["O", 0.4568, 0.5375, 0.7258], ["O", 0.9695, 0.2425, 0.7803], ["O", 0.4121, 0.2877, 0.5195], ["O", 0.879, 0.032, 0.8453], ["Y", 0.692, 0.701, 0.9163], ["P", 0.3774, 0.4087, 0.508], ["O", 0.6787, 0.049, 0.7572], ["Y", 0.667, 0.4881, 0.5366], ["O", 0.6303, 0.3036, 0.911], ["O", 0.2783, 0.7545, 0.5101], ["O", 0.5456, 0.9808, 0.6979], ["P", 0.1857, 0.95, 0.8147], ["O", 0.6143, 0.1221, 0.9742], ["P", 0.908, 0.1019, 0.8836], ["O", 0.1193, 0.8994, 0.9319], ["O", 0.3017, 0.1458, 0.763], ["O", 0.6824, 0.3154, 0.5072], ["O", 0.25, 0.7054, 0.6011], ["O", 0.9188, 0.2881, 0.5385], ["O", 0.4486, 0.2928, 0.9513], ["Y", 0.3356, 0.9307, 0.7159], ["O", 0.0265, 0.0907, 0.49], ["O", 0.4436, 0.7422, 0.7137], ["O", 0.8807, 0.9645, 0.6633], ["O", 0.2832, 0.8188, 0.6623], ["O", 0.9419, 0.0166, 0.9195], ["O", 0.6569, 0.5867, 0.4738], ["O", 0.6413, 0.6604, 0.9814], ["P", 0.8092, 0.0604, 0.6487], ["O", 0.8184, 0.7901, 0.7154], ["O", 0.094, 0.1623, 0.9735], ["O", 0.4726, 0.003, 0.5013], ["O", 0.8423, 0.4799, 0.7796], ["P", 0.5203, 0.6526, 0.7343], ["O", 0.1084, 0.15, 0.5556], ["O", 0.0251, 0.8109, 0.7231], ["O", 0.8104, 0.7622, 0.5139], ["O", 0.3921, 0.2983, 0.6104], ["Y", 0.5654, 0.1797, 0.525], ["O", 0.5302, 0.0524, 0.5859], ["O", 0.1574, 0.4588, 0.6217], ["O", 0.9486, 0.8066, 0.9033], ["O", 0.4823, 0.1618, 0.8907], ["O", 0.1146, 0.6733, 0.9685], ["P", 0.9915, 0.8985, 0.9337], ["O", 0.3287, 0.4125, 0.4646], ["O", 0.1911, 0.2303, 0.4942], ["P", 0.6444, 0.989, 0.5816], ["Y", 0.1091, 0.2362, 0.8233], ["P", 0.4937, 0.3768, 0.6203], ["P", 0.6474, 0.7405, 0.6024], ["O", 0.762, 0.6772, 0.8497], ["P", 0.4058, 0.6737, 0.9262], ["Y", 0.8363, 0.1207, 0.7804], ["O", 0.6401, 0.4662, 0.7888], ["O", 0.1306, 0.5948, 0.4726], ["Y", 0.9335, 0.7775, 0.6569], ["O", 0.9191, 0.9258, 0.547], ["O", 0.2692, 0.9169, 0.5945], ["Y", 0.1352, 0.7185, 0.8996], ["O", 0.6402, 0.6476, 0.5711], ["O", 0.3652, 0.0903, 0.6681], ["O", 0.9011, 0.9534, 0.7615], ["O", 0.0196, 0.7435, 0.5315], ["O", 0.7411, 0.1331, 0.6775], ["O", 0.2923, 0.9808, 0.8388], ["O", 0.4382, 0.7675, 0.9568], ["Y", 0.7297, 0.6506, 0.7842], ["O", 0.4566, 0.4987, 0.6274], ["O", 0.511, 0.6408, 0.9], ["O", 0.1171, 0.8525, 0.8363], ["O", 0.7585, 0.532, 0.9302], ["O", 0.5425, 0.7445, 0.6291], ["O", 0.6411, 0.639, 0.7197], ["O", 0.1826, 0.3259, 0.7624], ["O", 0.8833, 0.3377, 0.9659], ["O", 0.0366, 0.6138, 0.6543], ["O", 0.0913, 0.4299, 0.8249], ["Y", 0.8658, 0.8262, 0.8422], ["P", 0.0567, 0.5126, 0.8592], ["Y", 0.4177, 0.6649, 0.834], ["O", 0.5366, 0.1736, 0.7242], ["P", 0.6192, 0.8926, 0.8367], ["O", 0.2203, 0.8988, 0.7723], ["O", 0.042, 0.6384, 0.8423], ["O", 0.37, 0.3384, 0.735], ["P", 0.4025, 0.3492, 0.8346], ["O", 0.3763, 0.4666, 0.818], ["O", 0.629, 0.8612, 0.5723], ["O", 0.1108, 0.054, 0.8101]]}, "structure_after_r2scan": {"lattice_angstrom": [[11.782, 0.0, 0.0], [0.0, 11.782, 0.0], [0.0, 0.0, 32.865]], "sites_fractional": [["Ga", 0.9975, 0.9814, 0.4461], ["In", 0.2623, 0.261, 0.4366], ["Ga", 0.023, 0.5035, 0.4456], ["In", 0.2269, 0.7171, 0.4516], ["Ga", 0.5271, 0.01, 0.4516], ["In", 0.7389, 0.2553, 0.453], ["Ga", 0.5289, 0.5193, 0.4498], ["In", 0.7485, 0.7186, 0.4562], ["As", 0.1134, 0.3733, 0.3974], ["As", 0.3975, 0.1193, 0.4035], ["As", 0.1263, 0.8691, 0.4039], ["As", 0.3917, 0.6297, 0.4073], ["As", 0.6157, 0.3771, 0.4032], ["As", 0.8827, 0.1272, 0.4083], ["As", 0.6226, 0.8625, 0.4101], ["As", 0.8933, 0.6269, 0.4051], ["Ga", 0.995, 0.2447, 0.3579], ["In", 0.2544, 0.0022, 0.3588], ["Ga", 0.0012, 0.7518, 0.3587], ["In", 0.2573, 0.5051, 0.359], ["Ga", 0.5028, 0.2514, 0.3582], ["In", 0.7485, 0.9983, 0.362], ["Ga", 0.5022, 0.7525, 0.3603], ["In", 0.7543, 0.5033, 0.3598], ["As", 0.1151, 0.125, 0.3137], ["As", 0.385, 0.375, 0.3137], ["As", 0.1151, 0.625, 0.3137], ["As", 0.385, 0.875, 0.3137], ["As", 0.6151, 0.125, 0.3137], ["As", 0.885, 0.375, 0.3137], ["As", 0.6151, 0.625, 0.3137], ["As", 0.885, 0.875, 0.3137], ["Ga", 0.0, 0.0, 0.2689], ["In", 0.25, 0.25, 0.2689], ["Ga", 0.0, 0.5, 0.2689], ["In", 0.25, 0.75, 0.2689], ["Ga", 0.5, 0.0, 0.2689], ["In", 0.75, 0.25, 0.2689], ["Ga", 0.5, 0.5, 0.2689], ["In", 0.75, 0.75, 0.2689], ["As", 0.1151, 0.375, 0.2241], ["As", 0.385, 0.125, 0.2241], ["As", 0.1151, 0.875, 0.2241], ["As", 0.385, 0.625, 0.2241], ["As", 0.6151, 0.375, 0.2241], ["As", 0.885, 0.125, 0.2241], ["As", 0.6151, 0.875, 0.2241], ["As", 0.885, 0.625, 0.2241], ["Ga", 0.0, 0.25, 0.1792], ["In", 0.25, 0.0, 0.1792], ["Ga", 0.0, 0.75, 0.1792], ["In", 0.25, 0.5, 0.1792], ["Ga", 0.5, 0.25, 0.1792], ["In", 0.75, 0.0, 0.1792], ["Ga", 0.5, 0.75, 0.1792], ["In", 0.75, 0.5, 0.1792], ["As", 0.1151, 0.125, 0.1344], ["As", 0.385, 0.375, 0.1344], ["As", 0.1151, 0.625, 0.1344], ["As", 0.385, 0.875, 0.1344], ["As", 0.6151, 0.125, 0.1344], ["As", 0.885, 0.375, 0.1344], ["As", 0.6151, 0.625, 0.1344], ["As", 0.885, 0.875, 0.1344], ["Ga", 0.9937, 0.0032, 0.0898], ["In", 0.245, 0.2606, 0.0861], ["Ga", 0.0004, 0.5013, 0.0877], ["In", 0.2555, 0.7487, 0.0907], ["Ga", 0.4909, 0.005, 0.0902], ["In", 0.7498, 0.2503, 0.0873], ["Ga", 0.5001, 0.4943, 0.0884], ["In", 0.75, 0.7502, 0.0889], ["As", 0.11, 0.3867, 0.0378], ["As", 0.3769, 0.1249, 0.0409], ["As", 0.1213, 0.8822, 0.0481], ["As", 0.379, 0.6166, 0.0453], ["As", 0.6156, 0.3743, 0.0397], ["As", 0.8787, 0.119, 0.0421], ["As", 0.6024, 0.8755, 0.0493], ["As", 0.8837, 0.6242, 0.0424], ["Ga", 0.9852, 0.2538, 0.9951], ["In", 0.1926, 0.0487, 0.0021], ["Ga", 0.0164, 0.7498, 0.0057], ["In", 0.2196, 0.5469, 0.9928], ["Ga", 0.5179, 0.2247, 0.9977], ["In", 0.7274, 0.9958, 0.0018], ["Ga", 0.5145, 0.7304, 0.0065], ["In", 0.7394, 0.513, 0.9941], ["O", 0.8806, 0.1322, 0.6166], ["O", 0.7187, 0.0443, 0.5474], ["P", 0.9399, 0.3962, 0.5275], ["O", 0.4907, 0.8307, 0.8378], ["O", 0.0933, 0.5567, 0.7568], ["Y", 0.8077, 0.3683, 0.9073], ["Y", 0.5474, 0.356, 0.7368], ["P", 0.4993, 0.2813, 0.91], ["O", 0.3133, 0.7229, 0.8947], ["O", 0.5875, 0.0195, 0.8379], ["O", 0.7851, 0.1522, 0.9035], ["Y", 0.9974, 0.4065, 0.7515], ["P", 0.8992, 0.8276, 0.7458], ["P", 0.2156, 0.8248, 0.6215], ["P", 0.5612, 0.046, 0.7349], ["O", 0.4685, 0.0018, 0.7646], ["O", 0.6738, 0.8707, 0.8761], ["Y", 0.525, 0.1451, 0.6544], ["O", 0.5433, 0.3379, 0.6637], ["O", 0.0551, 0.4277, 0.6882], ["P", 0.7438, 0.3805, 0.7952], ["O", 0.0897, 0.841, 0.627], ["Y", 0.4185, 0.0995, 0.8218], ["O", 0.3468, 0.5705, 0.9469], ["O", 0.2782, 0.6633, 0.7895], ["O", 0.2909, 0.2638, 0.8408], ["Y", 0.2025, 0.3165, 0.5864], ["P", 0.1121, 0.5204, 0.6624], ["O", 0.6843, 0.8466, 0.8021], ["O", 0.7042, 0.9075, 0.9487], ["P", 0.22, 0.1222, 0.6698], ["O", 0.1407, 0.5301, 0.892], ["O", 0.8939, 0.7349, 0.7816], ["O", 0.8496, 0.4721, 0.5463], ["O", 0.2004, 0.2264, 0.7014], ["O", 0.2924, 0.4467, 0.5415], ["Y", 0.3825, 0.6534, 0.6537], ["Y", 0.156, 0.6084, 0.5425], ["Y", 0.6332, 0.0404, 0.9123], ["O", 0.7256, 0.2873, 0.7621], ["O", 0.7685, 0.3259, 0.8356], ["Y", 0.9188, 0.0967, 0.5543], ["O", 0.9362, 0.414, 0.4801], ["Y", 0.1043, 0.72, 0.7824], ["O", 0.2263, 0.5595, 0.6841], ["O", 0.5241, 0.6614, 0.7829], ["Y", 0.2676, 0.5097, 0.7528], ["O", 0.9796, 0.1936, 0.8778], ["P", 0.2631, 0.2511, 0.7423], ["O", 0.4771, 0.2848, 0.809], ["O", 0.1797, 0.1735, 0.6308], ["O", 0.7422, 0.9697, 0.6187], ["P", 0.9249, 0.811, 0.5199], ["O", 0.5774, 0.3711, 0.588], ["Y", 0.3419, 0.8969, 0.5345], ["O", 0.9363, 0.4754, 0.8801], ["O", 0.0597, 0.4262, 0.5442], ["O", 0.936, 0.8697, 0.9759], ["O", 0.4376, 0.371, 0.8802], ["O", 0.2241, 0.0137, 0.5072], ["O", 0.1677, 0.0192, 0.6891], ["O", 0.7616, 0.7453, 0.6236], ["P", 0.1435, 0.1131, 0.5113], ["O", 0.952, 0.8546, 0.4755], ["O", 0.6257, 0.1225, 0.4658], ["O", 0.4812, 0.4798, 0.5055], ["O", 0.4523, 0.5332, 0.7262], ["O", 0.9631, 0.2354, 0.7802], ["O", 0.4107, 0.2794, 0.5215], ["O", 0.8648, 0.0296, 0.8485], ["Y", 0.6865, 0.7011, 0.9181], ["P", 0.376, 0.3998, 0.5093], ["O", 0.6788, 0.0405, 0.7521], ["Y", 0.6659, 0.4819, 0.5377], ["O", 0.6214, 0.3151, 0.9126], ["O", 0.273, 0.7418, 0.5118], ["O", 0.5335, 0.9838, 0.6949], ["P", 0.1806, 0.9484, 0.8165], ["O", 0.6079, 0.116, 0.9741], ["P", 0.8935, 0.1023, 0.886], ["O", 0.111, 0.899, 0.9326], ["O", 0.2946, 0.144, 0.7642], ["O", 0.6763, 0.3093, 0.5089], ["O", 0.2473, 0.7056, 0.6026], ["O", 0.9139, 0.2707, 0.5344], ["O", 0.4403, 0.2878, 0.9515], ["Y", 0.3275, 0.9337, 0.7167], ["O", 0.0274, 0.0753, 0.4921], ["O", 0.443, 0.7383, 0.7156], ["O", 0.8847, 0.9831, 0.6715], ["O", 0.2825, 0.8209, 0.6631], ["O", 0.9368, 0.0206, 0.9216], ["O", 0.6539, 0.5803, 0.4752], ["O", 0.6345, 0.6612, 0.9829], ["P", 0.8127, 0.0623, 0.647], ["O", 0.8113, 0.7984, 0.7145], ["O", 0.0964, 0.1621, 0.974], ["O", 0.4735, 0.9954, 0.5043], ["O", 0.8358, 0.4681, 0.7808], ["P", 0.5169, 0.6469, 0.736], ["O", 0.1136, 0.1458, 0.5553], ["O", 0.0167, 0.809, 0.7262], ["O", 0.8084, 0.7531, 0.5145], ["O", 0.3951, 0.2869, 0.6139], ["Y", 0.5654, 0.1707, 0.5265], ["O", 0.5556, 0.0538, 0.5926], ["O", 0.1513, 0.4665, 0.6211], ["O", 0.9388, 0.8122, 0.9025], ["O", 0.482, 0.1636, 0.89], ["O", 0.1088, 0.6731, 0.9688], ["P", 0.983, 0.8999, 0.934], ["O", 0.3277, 0.4037, 0.466], ["O", 0.1862, 0.2205, 0.4912], ["P", 0.6608, 0.9809, 0.5822], ["Y", 0.0984, 0.2337, 0.8254], ["P", 0.4884, 0.3784, 0.622], ["P", 0.6473, 0.7343, 0.6032], ["O", 0.7567, 0.6745, 0.8518], ["P", 0.3991, 0.6746, 0.927], ["Y", 0.8294, 0.1144, 0.782], ["O", 0.635, 0.4554, 0.7922], ["O", 0.1274, 0.585, 0.4746], ["Y", 0.9291, 0.7872, 0.6578], ["O", 0.9199, 0.9114, 0.5491], ["O", 0.2709, 0.9163, 0.5949], ["Y", 0.1259, 0.7191, 0.8996], ["O", 0.64, 0.642, 0.5717], ["O", 0.349, 0.0958, 0.6718], ["O", 0.8929, 0.9379, 0.7707], ["O", 0.0145, 0.7264, 0.5345], ["O", 0.7188, 0.1313, 0.6662], ["O", 0.2873, 0.9828, 0.84], ["O", 0.4305, 0.7686, 0.9577], ["Y", 0.7212, 0.6368, 0.7883], ["O", 0.4379, 0.4957, 0.6267], ["O", 0.5038, 0.6442, 0.9003], ["O", 0.1173, 0.8471, 0.8379], ["O", 0.7539, 0.5321, 0.9324], ["O", 0.5423, 0.7374, 0.63], ["O", 0.6391, 0.6319, 0.7231], ["O", 0.1777, 0.3261, 0.7658], ["O", 0.882, 0.3323, 0.9663], ["O", 0.0315, 0.6205, 0.6558], ["O", 0.077, 0.425, 0.8272], ["Y", 0.8543, 0.8267, 0.8406], ["P", 0.0457, 0.5117, 0.8604], ["Y", 0.4051, 0.6636, 0.8343], ["O", 0.5343, 0.1734, 0.7244], ["P", 0.605, 0.8882, 0.8357], ["O", 0.2143, 0.9002, 0.7738], ["O", 0.0342, 0.6367, 0.8426], ["O", 0.3597, 0.3338, 0.733], ["P", 0.3896, 0.3476, 0.8355], ["O", 0.3619, 0.4645, 0.8187], ["O", 0.6277, 0.8555, 0.5739], ["O", 0.101, 0.0496, 0.8139]]}, "definitions": "The barrier for holes is the channel's valence edge less the insulator's, and that for electrons is the insulator's conduction edge less the channel's. By our own rule, the glass's valence edge passes over one filled level for every 20 anions, which in oxides usually puts it 0.2 to 0.7 eV under the highest, and with nitrogen can put it further. Its conduction edge passes over up to as many empty levels that are spread over fewer than ten atoms.", "run_times": ["r²SCAN and HSE06 on the channel's crystal in our DFT code (8 atoms): 279 s on 16 vCPUs (AMD EPYC).", "melt, quench and vibrations of the glass with PET-MAD, 6 runs (102 atoms): 1,425 to 1,885 s each on 4 vCPUs (Intel Xeon).", "r²SCAN relaxation of the glass in our DFT code, 6 runs (102 atoms): 264 to 601 s each on 16 vCPUs (AMD EPYC, Intel Xeon).", "levels of the glass in our DFT code, once with HSE06 and twice with dielectric-dependent PBE0, 6 runs (102 atoms): 169 to 308 s each on 16 vCPUs (AMD EPYC).", "melt and quench of the insulator on the channel with PET-MAD, 10 runs (244 atoms): 565 to 1,454 s each on 16 vCPUs (AMD EPYC, Intel Xeon).", "r²SCAN relaxation of the stack in our DFT code, 10 runs (244 atoms): 265 to 715 s each on 16 vCPUs (AMD EPYC, Intel Xeon)."]}